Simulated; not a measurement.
{"material": "NiAl(110) on TaN(10−10) (tungsten carbide structure)", "family": "metal films on conducting carbides and nitrides", "design": {"metal": "NiAl(110)", "substrate": "theta-TaN(10-10)"}, "interface": "NiAl(110) on TaN(10−10) (tungsten carbide structure)", "metal_structure": "caesium chloride", "model": "A clean film on a clean face, at 0 K. It is strained to a common cell with at least six of its atoms to a layer, and never to a smaller one or a multiple of that, even where the two lattices match, so it usually meets the face at many different sites. The work of adhesion is the work to part them, or twice the metal's surface energy if that is less. The contact angle follows from it by the Young–Dupré equation.", "method": "r²SCAN+rVV10 with PAW at 450 eV, in the DFT code. The learned potential PET-MAD searched for the face's reconstruction and the film's placing, and DFT relaxed the lowest that it found, with the ceramic's lower half held and the film's outer layers rigid. There is no dipole correction. Each material's crystal and surface energy, and an insulator's band edges, were calculated once beforehand, and aren't among this design's timed runs.", "check_against_measurements": {"summary": "The work of adhesion was compared with published wetting, mostly read at second hand (Samsonov 1980, Xiao 1996, Nicholas 1998, Frage 2002, and others). Nearly all is of liquid drops, whose works were divided by 0.78, the median ratio of the liquids' measured tensions to the calculated surface energies. Only six pairs on these crystals were scored, too few for a verdict. Changes between Ag, Cu, Co and Ni on TiN were 0.89 J/m² off, against 1.68 for predicting none. The one change of substrate was 2.7 J/m² off, against a single doubtful angle for Co on ZrN, so the least change is supported only for a change of metal. On TiN and TiC, Ag, Cu, Co and Sn came out 0.5 to 1.2 J/m² too high. Pairs that reacted in the laboratory or were disputed were left out, though some are allowed here, such as Co on TiC. The angle was not scored, and the height is unchecked. Those six are all on the rock salt structure. Two that were found later, Cu on Mo₂C and Ag on Ti₂SnC, were missed by 0.1 and 0.2 J/m². The second was calculated to wet fully, so its value is just twice silver's surface energy. The other structures are unchecked, as are films of Sb, Bi and compounds.", "properties": {"work of adhesion": {"bar": "missed, with an error in a change of 1.30 J/m² where at most 0.45 was allowed, on 4 independent changes where 8 were needed", "least_change_taken_as_resolved": "1.5 J/m²"}}}, "known_limit": "The work to part is the strained film's, while the metal's surface energy is the unstrained one. The contact angle, the cap on the work of adhesion and any interface energy therefore mix the two, and may be biased where the strain changes the film's area by over 5%, as it does in this cell. The size of that bias wasn't calculated.", "warnings": ["The film is perfectly ordered, and none of its elements is let gather at a face. Its contact angle is only formal."], "work_of_adhesion_J_per_m2": 1.75, "work_to_part_J_per_m2": 1.75, "work_to_part_before_sides_relax_J_per_m2": 2.36, "work_to_part_by_PET_MAD_J_per_m2": 0.91, "given_back_as_sides_relax_J_per_m2": {"film": 0.42, "ceramic": 0.19}, "contact_angle_degrees": 97, "metal_surface_energy_J_per_m2": 2.0, "ceramic_surface_energy_mean_of_both_faces_J_per_m2": 2.44, "first_layer_above_highest_ceramic_atom_angstrom": 1.89, "first_layer_to_nearest_ceramic_atom": {"Al–Ta": {"least_angstrom": 2.84, "mean_angstrom": 2.94, "film_atoms": 7, "film_atoms_near_the_least": 7, "near_means_within_angstrom": 0.35}, "Al–N": {"least_angstrom": 1.93, "mean_angstrom": 2.23, "film_atoms": 7, "film_atoms_near_the_least": 4, "near_means_within_angstrom": 0.35}, "Ni–Ta": {"least_angstrom": 2.85, "mean_angstrom": 2.92, "film_atoms": 7, "film_atoms_near_the_least": 7, "near_means_within_angstrom": 0.35}, "Ni–N": {"least_angstrom": 1.95, "mean_angstrom": 2.23, "film_atoms": 7, "film_atoms_near_the_least": 5, "near_means_within_angstrom": 0.35}}, "in_the_top_angstrom_of_a_cell_of_the_bare_face": "1 N and 1 Ta", "area_angstrom2": 75.9, "film_principal_strains": [0.0092, -0.0689], "angle_as_laid_between_film_shortest_in_plane_bond_and_face_shortest_repeat_degrees": 24.8, "k_mesh": [4, 2, 1], "crystals": ["TaN is indexed in P-6m2, with a = 2.930 Å, c = 2.880 Å, as DFT relaxed it. It started from the Crystallography Open Database's entry 1538016, which PET-MAD relaxed first.", "NiAl is indexed in Pm-3m, with a = 2.857 Å, as DFT relaxed it. It started from the Crystallography Open Database's entry 9008802, which PET-MAD relaxed first."], "structure_relaxed_by_PET_MAD": {"cell_angstrom": [[-5.86, 2.88, 0.0], [-2.93, -11.52, 0.0], [0.0, 0.0, 27.704]], "elements": ["Ta", "Ta", "Ta", "Ta", "Ta", "Ta", "Ta", "Ta", "Ta", "N", "N", "N", "N", "N", "N", "N", "N", "N", "Ta", "Ta", "Ta", "Ta", "Ta", "Ta", "Ta", "Ta", "Ta", "N", "N", "N", "N", "N", "N", "N", "N", "N", "Ta", "Ta", "Ta", "Ta", "Ta", "Ta", "Ta", "Ta", "Ta", "N", "N", "N", "N", "N", "N", "N", "N", "N", "Ta", "Ta", "Ta", "Ta", "Ta", "Ta", "Ta", "Ta", "Ta", "N", "N", "N", "N", "N", "N", "N", "N", "N", "Al", "Al", "Al", "Al", "Al", "Al", "Al", "Ni", "Ni", "Ni", "Ni", "Ni", "Ni", "Ni", "Al", "Al", "Al", "Al", "Al", "Al", "Al", "Ni", "Ni", "Ni", "Ni", "Ni", "Ni", "Ni", "Al", "Al", "Al", "Al", "Al", "Al", "Al", "Ni", "Ni", "Ni", "Ni", "Ni", "Ni", "Ni", "Al", "Al", "Al", "Al", "Al", "Al", "Al", "Ni", "Ni", "Ni", "Ni", "Ni", "Ni", "Ni"], "positions_angstrom": [[-4.418, -10.097, 5.958], [-4.418, 1.423, 5.958], [-4.418, -7.217, 5.958], [-7.348, -7.217, 5.958], [-4.418, -4.337, 5.958], [-7.348, -4.337, 5.958], [-1.488, -1.457, 5.958], [-4.418, -1.457, 5.958], [-1.488, -4.337, 5.958], [-2.955, -8.658, 5.5], [-5.885, -8.658, 5.5], [-2.955, -5.778, 5.5], [-5.885, -5.778, 5.5], [-2.955, -2.898, 5.5], [-5.885, -2.898, 5.5], [-0.025, -0.018, 5.5], [-2.955, -0.018, 5.5], [-5.885, -0.018, 5.5], [-2.93, -8.641, 8.303], [-5.859, -8.641, 8.303], [-2.93, -5.761, 8.303], [-5.859, -5.761, 8.303], [-2.93, -2.881, 8.303], [-5.859, -2.881, 8.303], [-5.859, 2.879, 8.303], [-2.93, -0.001, 8.303], [-5.859, -0.001, 8.303], [-4.395, -7.2, 9.175], [-7.324, -7.2, 9.175], [-4.395, -4.32, 9.175], [-7.324, -4.32, 9.175], [-4.395, -1.44, 9.175], [-1.465, -4.32, 9.175], [-4.395, -10.08, 9.175], [-4.395, 1.44, 9.175], [-1.465, -1.44, 9.175], [-4.394, -8.64, 10.867], [-7.327, -8.638, 10.866], [-4.394, -5.761, 10.862], [-7.319, -5.763, 10.863], [-4.39, -2.881, 10.85], [-1.463, -5.76, 10.851], [-1.463, 0.0, 10.866], [-4.393, -0.001, 10.856], [-1.464, -2.879, 10.852], [-2.925, -7.203, 11.698], [-5.857, -7.2, 11.722], [-2.923, -4.317, 11.689], [-5.859, -4.329, 11.681], [-2.929, -1.447, 11.696], [-5.856, -1.443, 11.688], [-2.93, -10.085, 11.719], [-5.86, -10.08, 11.706], [-5.854, 1.444, 11.688], [-2.946, -8.639, 13.421], [-5.844, -8.636, 13.432], [-2.898, -5.735, 13.41], [-5.858, -5.758, 13.457], [-2.926, -2.883, 13.434], [-5.877, -2.899, 13.392], [-5.86, 2.878, 13.46], [-2.958, -0.026, 13.422], [-5.835, 0.011, 13.402], [-4.33, -7.142, 14.224], [-7.333, -7.188, 14.229], [-4.404, -4.295, 14.077], [-7.323, -4.304, 14.128], [-4.422, -1.494, 14.182], [-1.429, -4.288, 14.175], [-4.448, -10.118, 14.212], [-4.39, 1.421, 14.144], [-1.445, -1.476, 14.092], [-13.358, -12.658, 15.969], [-11.24, -7.982, 16.152], [-14.635, -10.13, 15.982], [-9.227, -3.673, 16.105], [-12.567, -5.578, 16.127], [-10.052, -10.495, 15.974], [-7.892, -6.119, 16.066], [-11.058, -12.959, 16.019], [-8.982, -8.335, 16.398], [-12.355, -10.19, 16.027], [-6.88, -3.834, 16.051], [-10.235, -5.842, 15.776], [-13.591, -7.808, 16.055], [-11.48, -3.327, 16.373], [-11.708, -11.587, 18.036], [-9.624, -7.018, 18.168], [-12.974, -9.119, 18.125], [-10.438, -14.06, 18.119], [-10.85, -4.638, 18.163], [-8.364, -9.573, 18.196], [-12.112, -2.092, 18.183], [-9.791, -2.308, 18.072], [-10.683, -9.353, 18.089], [-14.012, -11.379, 18.022], [-8.546, -4.798, 18.137], [-11.932, -6.872, 18.181], [-9.403, -11.798, 18.031], [-13.166, -4.385, 18.151], [-13.378, -12.621, 20.184], [-11.286, -8.095, 20.184], [-14.634, -10.152, 20.184], [-9.193, -3.569, 20.184], [-12.541, -5.626, 20.184], [-10.03, -10.564, 20.184], [-7.937, -6.038, 20.184], [-11.076, -12.826, 20.184], [-8.984, -8.301, 20.184], [-12.332, -10.358, 20.184], [-6.891, -3.775, 20.184], [-10.239, -5.832, 20.184], [-13.588, -7.889, 20.184], [-11.495, -3.364, 20.184], [-11.704, -11.592, 22.204], [-9.611, -7.066, 22.204], [-12.96, -9.124, 22.204], [-10.448, -14.061, 22.204], [-10.867, -4.598, 22.204], [-8.356, -9.535, 22.204], [-12.123, -2.129, 22.204], [-9.821, -2.335, 22.204], [-10.658, -9.329, 22.204], [-14.006, -11.386, 22.204], [-8.565, -4.804, 22.204], [-11.914, -6.861, 22.204], [-9.402, -11.798, 22.204], [-13.169, -4.392, 22.204]]}, "structure_relaxed_by_DFT": {"cell_angstrom": [[-5.86, 2.88, 0.0], [-2.93, -11.52, 0.0], [0.0, 0.0, 27.704]], "elements": ["Ta", "Ta", "Ta", "Ta", "Ta", "Ta", "Ta", "Ta", "Ta", "N", "N", "N", "N", "N", "N", "N", "N", "N", "Ta", "Ta", "Ta", "Ta", "Ta", "Ta", "Ta", "Ta", "Ta", "N", "N", "N", "N", "N", "N", "N", "N", "N", "Ta", "Ta", "Ta", "Ta", "Ta", "Ta", "Ta", "Ta", "Ta", "N", "N", "N", "N", "N", "N", "N", "N", "N", "Ta", "Ta", "Ta", "Ta", "Ta", "Ta", "Ta", "Ta", "Ta", "N", "N", "N", "N", "N", "N", "N", "N", "N", "Al", "Al", "Al", "Al", "Al", "Al", "Al", "Ni", "Ni", "Ni", "Ni", "Ni", "Ni", "Ni", "Al", "Al", "Al", "Al", "Al", "Al", "Al", "Ni", "Ni", "Ni", "Ni", "Ni", "Ni", "Ni", "Al", "Al", "Al", "Al", "Al", "Al", "Al", "Ni", "Ni", "Ni", "Ni", "Ni", "Ni", "Ni", "Al", "Al", "Al", "Al", "Al", "Al", "Al", "Ni", "Ni", "Ni", "Ni", "Ni", "Ni", "Ni"], "positions_angstrom": [[-4.418, -10.097, 5.958], [-4.418, 1.423, 5.958], [-4.418, -7.217, 5.958], [-7.348, -7.217, 5.958], [-4.418, -4.337, 5.958], [-7.348, -4.337, 5.958], [-1.488, -1.457, 5.958], [-4.418, -1.457, 5.958], [-1.488, -4.337, 5.958], [-2.955, -8.658, 5.5], [-5.885, -8.658, 5.5], [-2.955, -5.778, 5.5], [-5.885, -5.778, 5.5], [-2.955, -2.898, 5.5], [-5.885, -2.898, 5.5], [-0.025, -0.018, 5.5], [-2.955, -0.018, 5.5], [-5.885, -0.018, 5.5], [-2.93, -8.641, 8.303], [-5.859, -8.641, 8.303], [-2.93, -5.761, 8.303], [-5.859, -5.761, 8.303], [-2.93, -2.881, 8.303], [-5.859, -2.881, 8.303], [-5.859, 2.879, 8.303], [-2.93, -0.001, 8.303], [-5.859, -0.001, 8.303], [-4.395, -7.2, 9.175], [-7.324, -7.2, 9.175], [-4.395, -4.32, 9.175], [-7.324, -4.32, 9.175], [-4.395, -1.44, 9.175], [-1.465, -4.32, 9.175], [-4.395, -10.08, 9.175], [-4.395, 1.44, 9.175], [-1.465, -1.44, 9.175], [-4.4, -8.637, 10.86], [-7.327, -8.637, 10.874], [-4.395, -5.758, 10.85], [-7.322, -5.759, 10.852], [-4.386, -2.878, 10.845], [-1.461, -5.758, 10.841], [-1.459, 0.003, 10.87], [-4.387, 0.002, 10.86], [-1.458, -2.876, 10.851], [-2.93, -7.194, 11.684], [-5.861, -7.191, 11.726], [-2.92, -4.314, 11.689], [-5.858, -4.322, 11.681], [-2.92, -1.442, 11.701], [-5.852, -1.44, 11.697], [-2.932, -10.079, 11.722], [-5.861, -10.076, 11.724], [-5.852, 1.447, 11.716], [-2.947, -8.62, 13.387], [-5.841, -8.624, 13.443], [-2.903, -5.732, 13.378], [-5.866, -5.744, 13.424], [-2.921, -2.886, 13.408], [-5.86, -2.896, 13.371], [-5.858, 2.886, 13.472], [-2.946, -0.014, 13.428], [-5.838, 0.002, 13.405], [-4.332, -7.109, 14.128], [-7.349, -7.137, 14.172], [-4.408, -4.313, 14.042], [-7.321, -4.295, 14.053], [-4.386, -1.506, 14.091], [-1.434, -4.322, 14.154], [-4.419, -10.048, 14.103], [-4.393, 1.412, 14.143], [-1.447, -1.488, 14.086], [-13.446, -12.816, 15.949], [-11.338, -8.316, 16.301], [-14.738, -10.274, 16.042], [-9.365, -3.957, 15.975], [-12.571, -5.821, 16.162], [-10.128, -10.686, 15.969], [-7.957, -6.381, 16.021], [-11.133, -13.098, 15.977], [-9.022, -8.555, 16.376], [-12.477, -10.421, 15.942], [-7.002, -4.023, 15.96], [-10.279, -6.296, 15.851], [-13.64, -7.986, 15.998], [-11.575, -3.496, 16.315], [-11.775, -11.793, 18.026], [-9.649, -7.227, 18.176], [-13.029, -9.332, 18.124], [-10.501, -14.255, 18.086], [-10.881, -4.825, 18.134], [-8.387, -9.784, 18.188], [-12.16, -2.268, 18.159], [-9.857, -2.538, 18.003], [-10.694, -9.571, 18.171], [-14.062, -11.564, 18.03], [-8.585, -4.994, 18.052], [-11.961, -7.058, 18.19], [-9.482, -11.994, 18.065], [-13.195, -4.571, 18.154], [-13.403, -12.807, 20.179], [-11.31, -8.281, 20.179], [-14.659, -10.338, 20.179], [-9.218, -3.755, 20.179], [-12.566, -5.812, 20.179], [-10.055, -10.75, 20.179], [-7.962, -6.224, 20.179], [-11.101, -13.012, 20.179], [-9.008, -8.487, 20.179], [-12.357, -10.544, 20.179], [-6.916, -3.961, 20.179], [-10.264, -6.018, 20.179], [-13.612, -8.075, 20.179], [-11.52, -3.55, 20.179], [-11.729, -11.778, 22.2], [-9.636, -7.252, 22.2], [-12.984, -9.31, 22.2], [-10.473, -14.247, 22.2], [-10.892, -4.784, 22.2], [-8.38, -9.721, 22.2], [-12.147, -2.315, 22.2], [-9.845, -2.521, 22.2], [-10.682, -9.515, 22.2], [-14.031, -11.572, 22.2], [-8.59, -4.99, 22.2], [-11.938, -7.047, 22.2], [-9.427, -11.984, 22.2], [-13.194, -4.578, 22.2]]}, "run_times": ["search of a film's placings with PET-MAD (128 atoms): 78 s on 16 vCPUs (AMD EPYC).", "r²SCAN+rVV10 relaxation of a slab, 5 runs (56 to 128 atoms): 43 to 576 s each on 16 vCPUs (AMD EPYC)."]}